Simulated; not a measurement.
{"formula": "Hf4CuGa", "space_group": "P4/mcc", "property": "electric field gradients and quadrupole couplings", "method": {"name": "r²SCAN", "program": "dft", "known_error": "In our tests on 74 crystals, 83 quadrupole couplings of various elements lay typically 10% from the measured ones, and within 25% four times in five, though small ones can be far off."}, "notes": ["The gradients are for atoms at rest. Vzz is the tensor's principal value of largest size. A coupling is the size of eQVzz/h, for the isotope's tabulated quadrupole moment Q (Stone, IAEA, INDC(NDS)-0833, 2021).", "Spin–orbit coupling is left out, which can move the gradients at and beside Hf. In our tests it moved some heavy elements' by next to nothing, and Bi's in Bi₂Se₃ by over half."], "caution": "Some of these results are doubtful; see the notes after them.", "structure": {"cell": {"a": 6.595, "c": 5.261}, "sites": [["Hf", "8m", 0.1529, 0.3392, 0], ["Cu", "2a", 0, 0, 0.25], ["Ga", "2c", 0.5, 0.5, 0.25]], "relaxed_in": "r²SCAN", "starting_structure": "a calculated one from the Alexandria database"}, "values": {"sites": {"Hf": {"Vzz_1e21_V_per_m2": 14.5, "asymmetry": 0.26, "isotope": "177Hf", "quadrupole_coupling_size_MHz": 1184, "highest_NQR_line_MHz": 252}, "Cu": {"Vzz_1e21_V_per_m2": 3.28, "asymmetry": 0.0, "Vzz_axis": "along c (towards a neighbouring Cu)", "isotope": "63Cu", "quadrupole_coupling_size_MHz": 17.4, "highest_NQR_line_MHz": 8.72}, "Ga": {"Vzz_1e21_V_per_m2": 7.39, "asymmetry": 0.0, "isotope": "69Ga", "quadrupole_coupling_size_MHz": 30.5, "highest_NQR_line_MHz": 15.3}}}, "ground_state": {"method": "r²SCAN", "program": "dft", "energy_above_hull_meV_per_atom": 45, "magnetic_order": "none"}, "notes_on_the_results": {"notes": ["By Löwdin's projections, Cu's d orbitals hold 9.61 electrons, and dxy + dx²−y² − (dxz + dyz)/2 − dz² is −0.02, with z along the axis of Vzz. These counts move charge from anions to cations, so they compare only between sites with like neighbours, and to about 0.03 electron. A positive imbalance makes Vzz more positive, but uneven p orbitals, which aren't counted, often outweigh it.", "At Hf and Ga, a coarser mesh of k-points may change the gradient by up to a quarter, or by 0.04 × 10²¹ V/m² where it is small."]}, "run_times": {"this_property": ["r²SCAN single point with electric field gradients (12 atoms, 784 k-points): 38 s on 16 vCPUs (Intel Xeon).", "r²SCAN single point with electric field gradients (12 atoms, 384 k-points): 76 s on 4 vCPUs (Intel Xeon).", "r²SCAN single point (12 atoms, 384 k-points): 3.4 min on 4 vCPUs (Intel Xeon).", "Together these used 29 vCPU-minutes."]}}